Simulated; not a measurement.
{"material": "amorphous Si₆₇Ca₁₉Al₁₄ oxynitride with 54% N", "family": "silicate glasses and oxynitrides", "design": {"base": "Si", "second": "Al", "second_percent": 14, "third": "Ca", "third_percent": 19, "fourth": null, "fourth_percent": 0, "nitrogen": 54}, "nominal_atomic_percent": {"Al": 5.91, "Ca": 8.02, "N": 31.22, "O": 26.59, "Si": 28.27}, "method": "The learned potential PET-MAD-S 1.6 cooled 6 melts of about 100 atoms (starting temperature 3600 to 4400 K) at 79 to 97 K/ps, with its pressure corrected to DFT's, to 45% of their starting temperature, and then to 300 K in a few ps. r²SCAN+rVV10 then relaxed each glass's atoms and volume at 0 K. Springs kept the hot anions from pairing. So fast a quench leaves more disorder than a real glass has, and the composition may really crystallise or unmix. VASP then calculated the cells in r²SCAN+rVV10 at one k-point, without spin. A cell counts as relaxed if no force is over 0.15 eV/Å. A learned potential proposes how the ions follow a strain or a field, and directions in which it slides are pinned. That can leave one cell's modulus a fifth too high. The moduli are Voigt's averages, an upper bound. Neighbours are counted within 1.32 times the cation's usual distance to its three nearest anions, and their means are over the cations. The mean bond length averages each kind of bond's median. The formation energy is from the elements' crystals and molecules, whose runs had their own cutoff and k-meshes, with no correction. The electrons' responses are plain r²SCAN's. The spectrum is of independent electrons on a finer mesh, with the empty bands raised by HSE06's shift. Tauc's line is fitted where α is 30,000 to 200,000 per cm, and no gap is given where it ends well below the cells' lowest transitions. The index is at 633 nm, from ε∞ in a finite field, with that spectrum's dispersion.", "check_against_measurements": {"summary": "Against measurements on dense films and bulk glasses of oxides and oxynitrides, this method's mean error, and its root-mean-square error in a change, were: density 1% low and 5% (45 cases); Young's modulus 18% low and 21% (29 cases); index 1% high and 3% (34 cases); dielectric constant κ 3% low and 37% (76 cases); Tauc gap 13% low and 23% (31 cases, and 1 with no value). Over amorphous materials of all sorts, they were 1% high and 2% for 50 bond lengths, and 1% high and 13% for 53 coordination numbers. No formation energy or thermal conductivity was compared.", "properties": {"density": {"bar": "met", "least_change_taken_as_resolved": "12%"}, "Young's modulus": {"bar": "missed, with an error in a change of 21% (23% among films), against a bar of 11% and 64% for predicting no change", "least_change_taken_as_resolved": "26%"}, "refractive index": {"bar": "missed, with an error in a change of 4.1% among films, against a bar of 3.5% and 19% for predicting no change", "least_change_taken_as_resolved": "7%"}, "dielectric constant κ": {"bar": "missed, with an error in a change of 37% (45% among films), against a bar of 15% and 90% for predicting no change", "least_change_taken_as_resolved": "45%"}, "Tauc gap": {"bar": "missed, with an error in a change of 23%, against a bar of 9% and 39% for predicting no change", "least_change_taken_as_resolved": "26%"}, "mean bond length": {"bar": "missed, with an error in a change of 2.7% among films, against a bar of 2% and 22% for predicting no change", "least_change_taken_as_resolved": "4%"}, "mean coordination number": {"bar": "missed, with an error in a change of 13% (15% among films), against a bar of 10% and 69% for predicting no change", "least_change_taken_as_resolved": "17%"}}}, "density_g_per_cm3": {"mean": 2.933, "standard_error": 0.029, "cells": 6}, "youngs_modulus_gpa": {"mean": 151.92, "standard_error": 6.517, "cells": 6}, "refractive_index": {"mean": 1.84, "standard_error": 0.012, "cells": 4}, "static_dielectric_constant": {"mean": 8.705, "standard_error": 0.192, "cells": 4}, "tauc_gap_ev": {"mean": 5.117, "standard_error": 0.049, "cells": 4}, "mean_coordination": {"mean": 4.437, "standard_error": 0.038, "cells": 6}, "mean_bond_length_angstrom": {"mean": 1.919, "standard_error": 0.008, "cells": 6}, "formation_energy_ev_per_atom": {"mean": -2.034, "standard_error": 0.009, "cells": 6}, "reuss_lower_bound_on_youngs_modulus_gpa": 139.833, "neighbours": {"Al": {"N": {"number": 2.5, "median_distance_angstrom": 1.892}, "O": {"number": 1.611, "median_distance_angstrom": 1.786}}, "Ca": {"N": {"number": 2.667, "median_distance_angstrom": 2.519}, "O": {"number": 3.458, "median_distance_angstrom": 2.403}}, "N": {"Al": {"number": 0.479, "median_distance_angstrom": 1.892}, "Ca": {"number": 0.681, "median_distance_angstrom": 2.519}, "Si": {"number": 2.324, "median_distance_angstrom": 1.729}}, "O": {"Al": {"number": 0.362, "median_distance_angstrom": 1.786}, "Ca": {"number": 1.038, "median_distance_angstrom": 2.403}, "Si": {"number": 1.55, "median_distance_angstrom": 1.661}}, "Si": {"N": {"number": 2.571, "median_distance_angstrom": 1.729}, "O": {"number": 1.459, "median_distance_angstrom": 1.661}}}, "spectrum": {"note": "Near and below the gap it includes the defect states that so fast a quench leaves.", "photon_energy_ev": [4.1, 4.6, 5.1, 5.6, 6.1, 6.6, 7.1, 7.6, 8.1], "epsilon_2": [0.003, 0.011, 0.045, 0.136, 0.359, 0.714, 1.306, 1.905, 2.452]}, "notes_on_the_results": {"remarks": ["HSE06's highest filled and lowest empty levels at Γ, which may be a defect's, lie 4.11, 3.90, 4.31, 4.46 eV apart in the cells. It puts the six levels on each side of the gap 0.98 eV further apart, on average, than r²SCAN does.", "Tauc's line is fitted to the cells' mean r²SCAN spectrum of independent electrons, raised by that much, where α is 30,000 to 200,000 cm⁻¹. α first reaches 10,000 cm⁻¹ at 5.30 eV and 100,000 cm⁻¹ at 6.55 eV.", "The cells' own indices are 1.856, 1.810, 1.833, 1.862, and those cells' mean density is 2.931 g/cm³."]}, "run_times": ["melt and quench on the learned potential PET-MAD-S 1.6 (with VASP's single points, to correct its pressure), 6 runs (97 to 102 atoms): 6,584 to 7,686 s each on 4 vCPUs (AMD EPYC).", "r²SCAN+rVV10 relaxation in VASP, 6 runs (97 to 102 atoms): 367 to 1,464 s each on 16 vCPUs (AMD EPYC, Intel Xeon).", "r²SCAN response to a field in VASP, 4 runs (97 to 102 atoms): 1,171 to 1,462 s each on 16 vCPUs (AMD EPYC, Intel Xeon).", "r²SCAN+rVV10 force constants in VASP, 4 runs (97 to 102 atoms): 401 to 656 s each on 16 vCPUs (AMD EPYC, Intel Xeon).", "r²SCAN+rVV10 elastic constants in VASP, 6 runs (97 to 102 atoms): 531 to 1,176 s each on 16 vCPUs (AMD EPYC, Intel Xeon).", "HSE06 levels in VASP, 4 runs (97 to 102 atoms): 95 to 195 s each on 16 vCPUs (AMD EPYC).", "r²SCAN optical spectrum in VASP, 4 runs (97 to 102 atoms): 493 to 676 s each on 16 vCPUs (AMD EPYC, Intel Xeon)."]}